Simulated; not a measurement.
{"formula": "AsSe2", "space_group": "C2", "property": "point defect", "of": {"defect": "Cl on Se's site", "site": ["Se", "4c", 0.168, 0.7924, 0.8515]}, "method": {"name": "r²SCAN+rVV10 supercell at one k-point, searched from several starting structures in PBEsol, corrected for its size, and set against HSE06's band edges", "program": "VASP 6.6.1, with our DFT code for the band edges and the permittivity, and pydefect 0.10.1 for the correction", "known_error": "Twenty donors' levels were 0.15 eV from measured ones on average, but the seven deeper than 0.1 eV were 0.4 off and the worst 1.4; formation energies were 0.5 eV off for Schottky and Frenkel pairs, nearly all in halides, and a like calculation of neutral oxygen vacancies was 0.8 eV off."}, "notes": ["Cl₂ is taken as no richer than at 1000 K and 1 bar, and all else is at 0 K.", "Only the nearest neighbours are listed, so longer bonds may be left out.", "The remaining notes are on the crystal's structure and ground state.", "The gap in r²SCAN+rVV10 is typically 20 to 30% too narrow, by our tests."], "caution": "Some of these results are doubtful; see the notes after them.", "structure": {"cell": {"a": 15.449, "b": 4.167, "c": 11.925, "beta": 124.1}, "sites": [["As", "4c", 0.1322, 0, 0.4403], ["As", "4c", 0.1841, 0.9133, 0.059], ["Se", "4c", 0.0333, 0.2789, 0.932], ["Se", "4c", 0.0916, 0.3678, 0.5662], ["Se", "4c", 0.168, 0.7924, 0.8515], ["Se", "4c", 0.2039, 0.3793, 0.3512]], "relaxed_in": "r²SCAN+rVV10", "starting_structure": "a calculated one from the Alexandria database"}, "values": {"host_band_gap_eV": 1.77, "stable_charges": [1, 0, -1], "transition_levels": [{"charges": "+1/0", "above_valence_band_eV": 0.97, "below_conduction_band_eV": 0.79}, {"charges": "0/-1", "above_valence_band_eV": 1.34, "below_conduction_band_eV": 0.42}], "formation_energy_with_fermi_level_at_valence_band_top_eV": {"+1": 0.06, "0": 1.04, "-1": 2.38}, "formation_energy_with_fermi_level_in_mid_gap_eV": 0.95, "growth_for_these_energies": {"favours_the_defect": "most", "chemical_potentials_from_elements_at_0_K_eV": {"Cl": -1.2, "Se": 0.0}, "in_equilibrium_with": ["the phases into which the crystal would decompose, in its place", "Cl₂ gas at 1000 K and 1 bar", "solid As₂Se₃ from the Materials Project"]}, "unpaired_electrons": {"+1": 0, "0": 1, "-1": 0}, "capture_of_a_carrier": {"charge_before": 0, "captures": "hole", "zero_phonon_line_eV": 0.97, "relaxation_energy_eV": 0.66, "mean_phonon_energy_meV": 11, "huang_rhys_factor": 59.3, "classical_barrier_to_nonradiative_capture_eV": 0.04, "emission_peak_if_radiative_eV": null, "emission_width_at_300_K_eV": null}}, "ground_state": {"method": "r²SCAN+rVV10", "program": "our DFT code", "energy_above_hull_meV_per_atom": 15, "magnetic_order": "none"}, "notes_on_the_results": {"notes": ["Charges from +1 to −1 were calculated, in a supercell of 48 atoms whose images lie 9.9 Å apart. There, at one mean-value k-point, away from Γ, VASP relaxed eleven defect structures with PBEsol, and then, with r²SCAN+rVV10, the best at each charge that the defect held. A relaxation stops, often at its first step in the second functional, once it is predicted to gain under 4 meV more in the first or 8 meV in the second, and that gain is counted. One that runs out of steps may have up to 50 meV left. The size correction (after Kumagai and Oba) uses a static permittivity of 7.4 to 18.3 by axis. Of three sites it is on the one that is lowest at a charge of +1, by 0.13 and 0.26 eV in PBEsol. Its other charges were started only there, and on another site its levels may differ. Of the four sites that Se has, only three were calculated.", "Aligned by the mean electrostatic potential, HSE06's valence-band top lies 0.21 eV below r²SCAN+rVV10's, and its conduction-band bottom 0.29 eV above r²SCAN+rVV10's, whose gap is 1.27 eV with the supercell's settings. Unless it is said below, a deep level stays put while those edges move, so its depth changes by that edge's shift.", "At a charge of +1, it has 1 As at 2.23 Å, where Se had 2 As at 2.40 to 2.47 Å (of which 1 As is now 3.38 Å away), and one As atom has moved 0.8 Å away from the defect's site. At a charge of 0, with one unpaired electron and 79% of the atoms' spin on two Se, it has 1 As at 2.23 Å, where Se had 2 As at 2.40 to 2.47 Å (of which 1 As is now 3.47 Å away), and one As atom has moved 0.9 Å away from the defect's site. At a charge of −1, it has 1 As at 2.37 Å, where Se had 2 As at 2.40 to 2.47 Å (of which 1 As is now 3.09 Å away), and lies 0.5 Å off the site.", "These energies put the crystal 15 meV per atom above its competing phases of other formulas, which is within the functional's error, so it is taken as level with them, which narrows the chemical potentials' range or fixes them.", "At a charge of 0 the defect can capture a hole from the valence-band top, which frees 0.97 eV. The atoms then move, by 6.0 amu^½ Å in mass-weighted distance, and give 0.66 eV to phonons, so the emission peaks at 0.31 eV. Of that relaxation, 0.03 eV is the correction for the cell's size, mostly for the ions' polarisation beyond it. The motion and its forces are only those within the cell. By the forces that set off that motion, the phonons' mean energy is 11 meV, and so the Huang–Rhys factor is 59. That makes the band 0.20 eV wide at half its height in the cold, and 0.44 eV at 300 K. The two states' parabolas cross 0.04 eV up, which is the classical barrier to capture without light. Any error in HSE06's gap passes into these energies. Stiff modes rule the phonons' mean energy, so the Huang–Rhys factor is a lower bound. By these energies so much of what the capture frees goes to phonons that it would hardly give light, so its peak and width are only for information. In our tests in GaN, this method's emission peaks were 0.15 to 0.9 eV too low."]}, "run_times": {"this_property": ["Our DFT code, r²SCAN single point, 2 runs (12 atoms): 17 s (36 k-points) and 41 s (120 k-points) on 4 vCPUs (AMD EPYC).", "Our DFT code, r²SCAN single point with band energies (12 atoms, 36 k-points, bands at 84 k-points): 17 s on 16 vCPUs (AMD EPYC).", "Our DFT code, r²SCAN single point with band energies, 4 runs (12 atoms): from 14 s (36 k-points, bands at 15 k-points) to 25 s (81 k-points, bands at 4 k-points) on 4 vCPUs (AMD EPYC), summing to 78 s.", "Our DFT code, HSE06 single point with band energies (12 atoms, 54 k-points, bands at 6 k-points): 4.5 min on 16 vCPUs (AMD EPYC).", "Our DFT code, r²SCAN DFPT Γ-point phonons, permittivity and Born charges with their ground state (12 atoms, 80 k-points, further k-points of its own for the field's response): 1.8 min on 16 vCPUs (AMD EPYC).", "pydefect, finite-size charge corrections, 12 runs: 2 to 3 s each on 4 vCPUs (AMD EPYC), summing to 28 s.", "Its runs, timed or not, include those on the perfect crystal, and any on an element, but not those behind its hull of competing phases."]}}